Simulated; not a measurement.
{"formula": "Ca3Ge5", "space_group": "P-62m", "property": "relaxed structure and formation energy", "method": {"name": "r²SCAN", "program": "dft", "known_error": "On alloys and other crystals with few anions or none in our tests, it missed measured formation enthalpies by 0.05 eV per atom and volumes by 1.5% on average. Its competing phases and elements may have used any of our builds. Put on one zero, their energies agreed within 0.13 meV per atom in nine of ten, but about one magnetic run in fifty ended in another state."}, "notes": ["A learned potential took the relaxation's first steps, and DFT finished it. No distortion of lower symmetry was looked for, except any that an order of spins or orbitals brings, so the crystal may be unstable against one.", "The hull is built from a list of measured and predicted phases of these elements, in the same method. Most of those were relaxed by a learned potential and then loosely by DFT, which in a few left the potential's cell as it was.", "The states at the Fermi level are averaged over about 0.1 eV.", "A label such as Ge1 counts that element's sites, in the structure's order.", "The formation energy is relative to fcc Ca and diamond Ge."], "caution": "Some of these results are doubtful; see the notes after them.", "values": {"formation_energy_eV_per_atom": -0.555, "energy_above_hull_meV_per_atom": 55, "cohesive_energy_eV_per_atom": 3.76, "band_gap_eV": 0.0, "states_at_fermi_level_per_eV_per_atom": 0.36, "unenhanced_sommerfeld_coefficient_mJ_per_K2_per_mol_of_atoms": 0.86, "density_g_per_cm3": 4.27, "volume_Å3_per_atom": 23.49, "magnetic_order": "none", "dimensions_of_bonding": 3, "is_polar": false, "nearest_neighbours_Å": {"Ge–Ge": 2.5, "Ca–Ge": 3.15}, "neighbours": {"Ca": "10 Ge (4 at 3.15, 4 at 3.18 and 2 at 3.35 Å)", "Ge1": "3 Ge at 2.50 Å and 6 Ca at 3.18 Å", "Ge2": "2 Ge at 2.50 Å (109° apart) and 6 Ca (4 at 3.15 and 2 at 3.35 Å)"}, "lowest_mixture_of_other_formulas": [{"formula": "CaGe2", "space_group": "R-3m", "share_of_atoms": 0.75, "formation_energy_eV_per_atom": -0.56, "structure_is_from": "the Materials Project"}, {"formula": "CaGe", "space_group": "Cmcm", "share_of_atoms": 0.25, "formation_energy_eV_per_atom": -0.757, "structure_is_from": "the Materials Project"}], "energy_above_that_mixture_meV_per_atom": 55}, "structure": {"cell": {"a": 7.065, "c": 4.347}, "sites": [["Ca", "3f", 0.344, 0, 0], ["Ge", "2d", "1/3", "2/3", 0.5], ["Ge", "3g", 0.7043, 0, 0.5]], "relaxed_in": "r²SCAN", "before_relaxation": {"source": "a guess, made by putting other elements into another crystal's structure, and relaxing or resizing it with learned potentials", "space_group": "P-62m", "cell": {"a": 7.016, "c": 4.341}, "sites": [["Ca", "3f", 0.3437, 0, 0], ["Ge", "2d", "1/3", "2/3", 0.5], ["Ge", "3g", 0.7087, 0, 0.5]]}}, "notes_on_the_results": {"notes": ["Learned potentials relaxed some other structures of this formula and put them higher, and DFT didn't calculate them, so one may still be lower. The nearest is in space group Cmcm, and is estimated to lie about 5 meV per atom higher.", "The relaxed crystal is itself among the listed phases, one built by analogy with a form of Yb₃Ge₅.", "No moments survive from a start with parallel spins."]}, "run_times": {"relaxation_and_ground_state": ["The learned potential PET-MAD, first guess at the structure, which DFT may not use (8 atoms): 10 s on 4 vCPUs (AMD EPYC).", "r²SCAN single point, 4 runs (8 atoms): from 9 s (200 k-points, light settings) to 17 s (588 k-points) on 4 vCPUs (AMD EPYC), summing to 55 s.", "r²SCAN relaxation (8 atoms, 243 k-points, 5 steps): 20 s on 4 vCPUs (AMD EPYC).", "r²SCAN single point with band energies (8 atoms, 324 k-points, bands at 130 k-points): 10 s on 16 vCPUs (AMD EPYC).", "Together these used 8.3 vCPU-minutes."]}}